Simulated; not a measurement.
{"subject": "A step of wet etching: the Si–H bond of Si(OH)–H on an edge of a ten-atom cage cut from silicon and capped with H, as on a (100) face, attacked in water by H₂O₂ with NH₃, as an oxidant, with 3 further water molecules", "context": "The cluster is a free molecule that stands for one site of silicon, with no lattice to hold it. The etchant is met in the SC-1 clean. Clusters and etchants are crossed systematically, so this needn't be a workable etch, and one step's rate isn't a film's etch rate.", "cluster_smiles": "O[Si:1]1([H:2])[SiH]2[SiH2][SiH]3[SiH2][SiH]([SiH2]2)[SiH2][SiH]1[SiH2]3", "etchant_smiles": "[OH:3][OH:4].N", "numbered_atoms": "1 is the centre, 2 leaves it, and 3 or an atom like it attacks, and parts from 4. Protons on N, O, S and halogens are free to move, so the names are of the starting forms.", "total_charge": 0, "method": {"search": "A learned potential (OrbMol-v2), with a correction for the solvent that we fitted to DFT, searched at random for the complexes, intermediates and saddles, with protons passing directly or by way of the other molecules. It kept only paths on which the named etchant breaks the named bond, though a water may bind the centre too, and which leave the cluster's other bonds whole. So an attack by another of the molecules, on another bond or on a capping group may be faster. Most of that search ran on a quicker network that we taught to copy the potential, which then refined the lowest. All structures are closed shells, so no path by way of radicals, or of the solid's own electrons and holes, was searched.", "structures_and_vibrations": "B3LYP-D4 in PySCF, in a C-PCM continuum of water with SMD's radii (but at least 2 Å for metals), then converged the lowest candidates, followed each saddle downhill to both its ends by relaxations in short steps, and gave the vibrations, by differences of its forces. Its basis is def2-SVP on H to F, and def2-TZVP on heavier atoms without the main groups' f functions, with diffuse functions on N, chalcogens and halogens. Every structure, vibration and energy here is from DFT or beyond. ", "energies": "Final energies are single points by PySCF, in the def2-TZVPD basis with density fitting, in SMD's continuum of water at 25 °C, with SMD18's radii for Br and I and at least 2 Å for each metal. Elements past Kr have def2's scalar-relativistic core potentials, and there is no other relativity, no spin–orbit coupling and no counterpoise correction. The second continuum is C-PCM, with 1.2 times the van der Waals radii (1.32 Å for H, and at least 2.4 Å for metals) and no surface tensions. The values in a vacuum are on the same structures. There most ions with two or more negative charges don't bind their last electrons, which only the basis holds in. CCSD(T) is a composite estimate of its basis limit in a vacuum, with ωB97M-V's solvation energy added: Hartree–Fock in quadruple zeta, MP2's correlation extrapolated from triple and quadruple zeta (both by PySCF), and Psi4's DLPNO-CCSD(T) less its local MP2 in triple zeta, with its normal cut-offs, but for a tight one on pairs and looser ones on triples. The bases are jun-cc-pV(n+d)Z for H, B to F and Al to Cl, cc-pwCVnZ for the d block, and aug-cc-pwCVnZ less its highest diffuse shell for the heavier p block, with core potentials from Cu on. The d block's outer cores and the heavier p block's d shells are correlated, and other cores are frozen. On 14 small reactions of ours, the local approximation was 0.014 eV (0.6% of their mean size) from canonical CCSD(T) on average, and at most 0.04 eV (3%), and bound every complex a little too weakly.", "charges_and_bond_orders": "Charges, Wiberg's bond orders (both in intrinsic atomic orbitals) and frontier levels are ωB97M-V's in SMD. Atoms are numbered by their lines in that point's own structure, and angles are in degrees.", "free_energies": "A free energy adds to each method's energy the zero-point and thermal terms of a rigid rotor and harmonic oscillator, with Grimme's free-rotor entropy for soft modes, at 1 mol/L. Each state is the lowest arrangement that was found for it, with no symmetry number or entropy of conformers, so values are for one bond. Changes of conformer and of hydrogen bonds, the moves of protons away from an intermediate's centre or within the reactants' and products' complexes, and a metal's uptake of water are all taken to be fast.", "barriers_and_rates": "The barrier is the largest rise in free energy along the path, from the separate reactants, their complex, or any intermediate that is reached before that rise's top. B3LYP-D4, with estimated thermal terms, judges which minima off the path are so reached. But where such a minimum seemed deep enough to raise the barrier, and its way in lay within about 30 kJ/mol of that top, ωB97M-V at 25 °C settles it for all methods. Every method's barrier is along the path that is lowest by ωB97M-V, which needn't be its own lowest. Rates are Eyring's, with no tunnelling or recrossing. The continuum is that of pure water at 25 °C at every temperature, which is a rough stand-in for a hot or concentrated bath, and its own entropy is counted in the energy. Bringing molecules together costs a gas's entropy here, so a barrier from the separate reactants probably grows too fast with temperature, by roughly 15 kJ/mol in 100 K, and these rates give no reliable activation energy."}, "known_errors": "These calculations missed their check against measurements, in every method. On 31 measured rates of molecules in water, ωB97M-V's barriers are 13 kJ/mol (17%) off on average, which is over a hundredfold in rate. It orders 49 of 53 clearly different pairs of molecules' rates rightly, but its differences are about as far off as the measured ones are large. Against 19 etch rates of Si, Ge and their compounds, each taken as one site's barrier, it's 27 kJ/mol (30%) off, and orders only 16 of 21 clear pairs rightly, so it doesn't predict selectivities. Its 22 activation energies are 30 kJ/mol (51%) too low on average. No molecule tested an oxidation, fluoride's attack on Si, or any bond of Si or Ge but Si–O, and nothing tested HfO₂, ZrO₂, a low-k film or any III–V compound but AlN. For Si–Si and Si–H bonds, ωB97M-V's barriers are 4 kJ/mol (5%) off on average against five etch rates of silicon, in baths with no oxidant. In our oxidations by peroxides, ωB97M-V is on average 14 kJ/mol (about 12% of the barrier) above CCSD(T) at 100 highest saddles whose O–O is over 1.7 Å, by up to 49, but on average level with it at 292 shorter ones. So a barrier with a long O–O is probably too high, and its choice between two mechanisms with unlike O–O lengths is unreliable. The products' complex is the lowest oxidised form that was found, which may lie further steps beyond the last saddle. In our own tests, three new searches in place of the one, with an earlier and less thorough way of following them up, moved 102 barriers by 4 kJ/mol (6%) on average, 13 of them by over 10, and by at most 26. Converging and vibrating the structures again in a triple-zeta basis on every atom moved 21 smaller cases' barriers by 1.2 kJ/mol (1.4%) on average, and by at most 4. The forces leave out the grid's response. Adding it, on a finer grid, moved 34 structures' free energies by 0.3 kJ/mol on average (0.4% of a typical barrier), and by at most 3.", "separate_reactants": {"about": "The zero of every level is the cluster alone at 1 mol/L, and the etchant together with its waters at 1 mol/L, each in the continuum. That leaves out the coming together of NH₃ and H₂O₂ from a dilute bath, whose free energy is +3 kJ/mol by ωB97M-V at 1 mol/L, from three waters round each.", "cluster": {"centre": "Si2", "centre's_charge": 0.74, "centre's_neighbours": [{"atoms": "Si2–H13", "group": "H, which leaves", "length_ang": 1.492, "bond_order": 0.9, "charge": -0.15}, {"atoms": "Si2–O1", "group": "OH", "length_ang": 1.675, "bond_order": 0.75, "charge": -0.9, "hydrogen_bonds_accepted": 0, "angle_from_the_leaving_atom": 110}, {"atoms": "Si2–Si3", "group": "SiH(Si)(Si)", "length_ang": 2.344, "bond_order": 0.97, "charge": 0.01, "angle_from_the_leaving_atom": 110}, {"atoms": "Si2–Si10", "group": "SiH(Si)(Si)", "length_ang": 2.351, "bond_order": 0.94, "charge": -0.02, "angle_from_the_leaving_atom": 109}], "highest_filled_eV": -9.195, "lowest_empty_eV": 0.374}, "etchant_with_its_waters": {"molecules": "H₂O₂ + NH₃ + 3 H₂O", "highest_filled_eV": -10.094}}, "mechanism": "oxidation in several steps", "lowest_path_found": [{"point": "the reactants' complex", "molecules": "Si₁₀H₁₅O⁻ + H₂O₂ + NH₄⁺ + 3 H₂O", "free_energy_at_25_C_kJ_per_mol": {"ωB97M-V": 18.1, "PBE0-D3(BJ)": 8.5, "r²SCAN-D4": 5.9, "LC-ωPBE-D3(BJ)": 17.0, "ωB97M-V in C-PCM": 24.6}, "energy_without_thermal_terms_by_ωB97M-V_kJ_per_mol": -55.2, "centre": "Si2", "centre's_charge": 0.77, "centre's_neighbours": [{"atoms": "Si2–H3", "group": "H, which leaves", "length_ang": 1.5, "bond_order": 0.88, "charge": -0.17}, {"atoms": "Si2–O1", "group": "O", "length_ang": 1.623, "bond_order": 0.88, "charge": -1.0, "hydrogen_bonds_accepted": 3, "angle_from_the_leaving_atom": 112}, {"atoms": "Si2–Si4", "group": "SiH(Si)(Si)", "length_ang": 2.36, "bond_order": 0.92, "charge": -0.03, "angle_from_the_leaving_atom": 107}, {"atoms": "Si2–Si11", "group": "SiH(Si)(Si)", "length_ang": 2.36, "bond_order": 0.92, "charge": -0.03, "angle_from_the_leaving_atom": 107}]}, {"point": "saddle 1", "what": "Between the two ends of its descents, Si2–O13 forms and H34 moves from O13 to N15.", "unstable_mode_per_cm": "798i", "that_mode_mostly_changes": ["N15–H34", "O13–H34"], "free_energy_at_25_C_kJ_per_mol": {"ωB97M-V": 39.1, "PBE0-D3(BJ)": 46.2, "r²SCAN-D4": 39.0, "LC-ωPBE-D3(BJ)": 41.7, "ωB97M-V in C-PCM": 44.9}, "energy_without_thermal_terms_by_ωB97M-V_kJ_per_mol": -20.0, "centre": "Si2", "centre's_charge": 0.72, "centre's_neighbours": [{"atoms": "Si2–H3", "group": "H, which leaves", "length_ang": 1.47, "bond_order": 0.92, "charge": -0.13}, {"atoms": "Si2–O1", "group": "OH", "length_ang": 1.729, "bond_order": 0.63, "charge": -0.88, "hydrogen_bonds_accepted": 1, "angle_from_the_leaving_atom": 95}, {"atoms": "Si2–Si4", "group": "SiH(Si)(Si)", "length_ang": 2.349, "bond_order": 0.95, "charge": 0.03, "angle_from_the_leaving_atom": 119}, {"atoms": "Si2–Si11", "group": "SiH(Si)(Si)", "length_ang": 2.356, "bond_order": 0.94, "charge": -0.02, "angle_from_the_leaving_atom": 121}, {"atoms": "Si2–O13", "group": "OH(O)", "length_ang": 2.448, "bond_order": 0.16, "charge": -0.48, "hydrogen_bonds_accepted": 0, "angle_from_the_leaving_atom": 73}], "other_changing_bonds": [{"atoms": "O13–H34", "length_ang": 1.217, "bond_order": 0.42}, {"atoms": "N15–H34", "length_ang": 1.288, "bond_order": 0.45}]}, {"point": "intermediate 1", "what": "an adduct", "molecules": "Si₁₀H₁₇O₃⁻ + NH₄⁺ + 3 H₂O", "free_energy_at_25_C_kJ_per_mol": {"ωB97M-V": 27.1, "PBE0-D3(BJ)": 35.4, "r²SCAN-D4": 28.1, "LC-ωPBE-D3(BJ)": 32.7, "ωB97M-V in C-PCM": 33.8}, "energy_without_thermal_terms_by_ωB97M-V_kJ_per_mol": -44.7, "centre": "Si2", "centre's_charge": 0.78, "centre's_neighbours": [{"atoms": "Si2–H3", "group": "H, which leaves", "length_ang": 1.484, "bond_order": 0.89, "charge": -0.17}, {"atoms": "Si2–O1", "group": "OH", "length_ang": 1.803, "bond_order": 0.52, "charge": -0.9, "hydrogen_bonds_accepted": 1, "angle_from_the_leaving_atom": 87}, {"atoms": "Si2–Si4", "group": "SiH(Si)(Si)", "length_ang": 2.361, "bond_order": 0.92, "charge": 0.0, "angle_from_the_leaving_atom": 119}, {"atoms": "Si2–Si11", "group": "SiH(Si)(Si)", "length_ang": 2.385, "bond_order": 0.88, "charge": -0.04, "angle_from_the_leaving_atom": 130}, {"atoms": "Si2–O13", "group": "O(O)", "length_ang": 1.92, "bond_order": 0.41, "charge": -0.54, "hydrogen_bonds_accepted": 1, "angle_from_the_leaving_atom": 86}]}, {"point": "saddle 2", "what": "Between the two ends of its descents, H3–O14 forms, Si2–H3 breaks, O13–O14 breaks and H38 moves from O1 to O13.", "unstable_mode_per_cm": "642i", "that_mode_mostly_changes": ["H3–O14", "O13–O14"], "free_energy_at_25_C_kJ_per_mol": {"ωB97M-V": 82.2, "PBE0-D3(BJ)": 66.1, "r²SCAN-D4": 32.0, "LC-ωPBE-D3(BJ)": 106.0, "ωB97M-V in C-PCM": 83.1}, "energy_without_thermal_terms_by_ωB97M-V_kJ_per_mol": 14.2, "centre": "Si2", "centre's_charge": 0.92, "centre's_neighbours": [{"atoms": "Si2–H3", "group": "H, which leaves", "length_ang": 1.616, "bond_order": 0.55, "charge": -0.15}, {"atoms": "Si2–O1", "group": "OH", "length_ang": 1.725, "bond_order": 0.62, "charge": -0.9, "hydrogen_bonds_accepted": 1, "angle_from_the_leaving_atom": 152}, {"atoms": "Si2–Si4", "group": "SiH(Si)(Si)", "length_ang": 2.355, "bond_order": 0.9, "charge": -0.03, "angle_from_the_leaving_atom": 100}, {"atoms": "Si2–Si11", "group": "SiH(Si)(Si)", "length_ang": 2.38, "bond_order": 0.86, "charge": -0.04, "angle_from_the_leaving_atom": 90}, {"atoms": "Si2–O14", "group": "O(O)", "length_ang": 1.731, "bond_order": 0.6, "charge": -0.56, "hydrogen_bonds_accepted": 1, "angle_from_the_leaving_atom": 62}], "other_changing_bonds": [{"atoms": "H3–O14", "length_ang": 1.725, "bond_order": 0.21}, {"atoms": "O13–O14", "length_ang": 1.707, "bond_order": 0.71}]}, {"point": "the products' complex", "molecules": "Si₁₀H₁₅O₂⁻ + NH₄⁺ + 4 H₂O", "free_energy_at_25_C_kJ_per_mol": {"ωB97M-V": -419.6, "PBE0-D3(BJ)": -420.1, "r²SCAN-D4": -424.1, "LC-ωPBE-D3(BJ)": -421.3, "ωB97M-V in C-PCM": -412.1}, "energy_without_thermal_terms_by_ωB97M-V_kJ_per_mol": -490.6, "centre": "Si2", "centre's_charge": 1.14, "centre's_neighbours": [{"atoms": "Si2–H3", "group": "H(N), which leaves", "length_ang": 2.772, "bond_order": 0, "charge": 0.35}, {"atoms": "Si2–O1", "group": "OH", "length_ang": 1.672, "bond_order": 0.73, "charge": -0.93, "hydrogen_bonds_accepted": 0}, {"atoms": "Si2–Si4", "group": "SiH(Si)(Si)", "length_ang": 2.362, "bond_order": 0.89, "charge": -0.04}, {"atoms": "Si2–Si11", "group": "SiH(Si)(Si)", "length_ang": 2.37, "bond_order": 0.86, "charge": -0.08}, {"atoms": "Si2–O14", "group": "O", "length_ang": 1.61, "bond_order": 0.91, "charge": -1.01, "hydrogen_bonds_accepted": 2}]}], "barrier": {"at_25_C_kJ_per_mol": {"ωB97M-V": 82.2, "PBE0-D3(BJ)": 66.1, "r²SCAN-D4": 39.0, "LC-ωPBE-D3(BJ)": 106.0, "ωB97M-V in C-PCM": 83.1}, "range_over_the_methods_kJ_per_mol": 67.0, "that_range_as_percent_of_ωB97M-V's_barrier": 82, "by_ωB97M-V_it_runs": "from the separate reactants to saddle 2", "its_parts_by_ωB97M-V_kJ_per_mol": {"energy_in_a_vacuum": 10.8, "the_continuum": 3.4, "zero_point_energy": 7.0, "thermal_enthalpy": -1.8, "minus_T_times_entropy": 62.8}, "the_same_rise_by_the_structures'_B3LYP-D4_kJ_per_mol": 73.9}, "rates": [{"celsius": 25, "barrier_by_ωB97M-V_kJ_per_mol": 82.2, "log10_of_the_rate_per_second_with_1_mol_per_L_of_etchant_with_its_parts_together": {"ωB97M-V": -1.6, "PBE0-D3(BJ)": 1.2, "r²SCAN-D4": 6.0, "LC-ωPBE-D3(BJ)": -5.8, "ωB97M-V in C-PCM": -1.8}}, {"celsius": 80, "barrier_by_ωB97M-V_kJ_per_mol": 93.8, "log10_of_the_rate_per_second_with_1_mol_per_L_of_etchant_with_its_parts_together": {"ωB97M-V": -1.0, "PBE0-D3(BJ)": 1.4, "r²SCAN-D4": 5.5, "LC-ωPBE-D3(BJ)": -4.5, "ωB97M-V in C-PCM": -1.1}}], "net_reaction": {"about": "That bond's reaction with the neutral reagent, between separate molecules in the continuum with no explicit water, each at 1 mol/L but for water, which is pure. The path's own products may differ from these, as by taking up water. Against eight measured equilibria, ωB97M-V's net reactions are 28 kJ/mol (109%) too favourable for the four in which HF replaces a borate's OH, and 6 (47%) off on average for the rest.", "smiles": "OO + O[SiH]1[SiH]2[SiH2][SiH]3[SiH2][SiH]([SiH2]2)[SiH2][SiH]1[SiH2]3 >> O + O[Si]1(O)[SiH]2[SiH2][SiH]3[SiH2][SiH]([SiH2]2)[SiH2][SiH]1[SiH2]3", "free_energy_at_25_C_kJ_per_mol": {"ωB97M-V": -432.5, "PBE0-D3(BJ)": -424.9, "r²SCAN-D4": -428.2, "LC-ωPBE-D3(BJ)": -432.9, "CCSD(T)": -441.9, "ωB97M-V in C-PCM": -430.0}, "energy_without_thermal_terms_by_ωB97M-V_kJ_per_mol": -449.6}, "starts_in_the_search": 8777, "series": ["Si–H on cages cut from silicon, in which what changes is the site", "Si(OH)–H on an edge of a ten-atom cage cut from silicon and capped with H, as on a (100) face with each etchant"], "structures_ang": {"the separate cluster": ["O -1.976 -3.058 0.695", "Si -0.884 -2.355 -0.363", "Si 1.015 -1.841 0.912", "Si 2.613 -0.806 -0.463", "Si 1.733 1.164 -1.385", "Si 1.101 2.618 0.346", "Si -0.516 1.591 1.704", "Si 0.389 -0.368 2.629", "Si -2.395 1.059 0.401", "Si -1.772 -0.402 -1.326", "Si -0.151 0.630 -2.676", "H -2.850 -3.300 0.350", "H -0.534 -3.320 -1.445", "H 1.585 -3.091 1.494", "H 3.022 -1.736 -1.552", "H 3.824 -0.490 0.345", "H 2.763 1.818 -2.243", "H 0.550 3.876 -0.231", "H 2.293 2.974 1.164", "H -0.912 2.523 2.800", "H 1.577 -0.027 3.460", "H -0.615 -1.022 3.514", "H -2.979 2.306 -0.166", "H -3.434 0.418 1.254", "H -2.968 -0.747 -2.151", "H -0.719 1.867 -3.280", "H 0.240 -0.282 -3.787"], "the reactants' complex": ["O -0.185 -0.138 1.642", "Si -0.083 1.192 0.719", "H -0.189 2.450 1.528", "Si 1.982 1.277 -0.420", "Si 2.156 3.211 -1.739", "Si 0.429 3.256 -3.326", "Si 0.604 1.362 -4.702", "Si 0.433 -0.585 -3.401", "Si 2.171 -0.595 -1.822", "Si -1.650 -0.580 -2.318", "Si -1.802 1.280 -0.895", "Si -1.635 3.218 -2.210", "O -1.814 -0.206 4.417", "O -2.173 -0.749 3.127", "N -0.012 -2.721 0.914", "O 0.088 -2.043 5.041", "O 1.808 -0.905 3.221", "O -1.584 -3.427 3.190", "H -1.397 -0.454 2.520", "H 3.114 1.257 0.557", "H 2.073 4.426 -0.879", "H 3.474 3.248 -2.435", "H 0.534 4.491 -4.158", "H -0.477 1.381 -5.728", "H 1.909 1.381 -5.421", "H 0.543 -1.783 -4.285", "H 3.480 -0.594 -2.536", "H 2.107 -1.848 -1.018", "H -2.735 -0.559 -3.339", "H -1.806 -1.839 -1.534", "H -3.142 1.263 -0.232", "H -1.757 4.432 -1.353", "H -2.742 3.265 -3.207", "H -1.125 -0.853 4.740", "H -0.057 -1.670 1.099", "H 0.961 -3.040 0.945", "H -0.405 -2.940 -0.006", "H -0.565 -3.197 1.656", "H -0.349 -2.755 4.533", "H 0.777 -1.684 4.426", "H 1.091 -0.537 2.626", "H 2.249 -0.130 3.600", "H -2.329 -4.040 3.280", "H -1.972 -2.517 3.185"], "saddle 1": ["O 1.668 1.305 1.750", "Si 0.722 0.084 0.973", "H 0.307 -0.569 2.223", "Si 2.205 -1.052 -0.450", "Si 3.461 0.591 -1.570", "Si 2.030 1.988 -2.808", "Si 0.929 0.685 -4.420", "Si -0.340 -0.971 -3.340", "Si 1.133 -2.317 -2.106", "Si -1.917 0.127 -1.996", "Si -0.822 1.327 -0.301", "Si 0.428 2.986 -1.406", "O -0.802 -1.728 0.356", "O -0.331 -2.857 1.131", "N -2.875 -1.127 1.624", "O 0.064 2.202 3.800", "O -1.751 0.141 4.097", "O -0.868 -2.551 3.945", "H 2.130 1.978 1.230", "H 3.152 -1.911 0.322", "H 4.450 -0.031 -2.496", "H 4.226 1.419 -0.593", "H 2.828 3.053 -3.484", "H 0.042 1.548 -5.251", "H 1.929 0.057 -5.328", "H -1.040 -1.797 -4.368", "H 2.170 -2.811 -3.061", "H 0.448 -3.520 -1.565", "H -2.650 1.103 -2.855", "H -2.929 -0.823 -1.465", "H -1.827 1.997 0.579", "H -0.462 3.862 -2.219", "H 1.123 3.854 -0.411", "H -1.825 -1.441 0.947", "H -0.588 -3.620 0.585", "H -2.605 -0.600 2.467", "H -3.376 -1.966 1.927", "H -3.528 -0.559 1.080", "H -0.383 3.005 3.494", "H 0.694 1.971 3.075", "H -2.287 0.362 4.873", "H -1.108 0.887 4.000", "H -0.704 -2.674 2.988", "H -1.122 -1.608 4.029"], "intermediate 1": ["O 1.654 1.196 1.663", "Si 0.684 -0.156 0.970", "H 0.577 -0.681 2.354", "Si 2.290 -1.086 -0.491", "Si 3.491 0.613 -1.582", "Si 2.028 2.011 -2.776", "Si 0.943 0.722 -4.410", "Si -0.297 -0.973 -3.361", "Si 1.191 -2.328 -2.151", "Si -1.892 0.076 -1.994", "Si -0.798 1.238 -0.273", "Si 0.424 2.942 -1.332", "O -0.613 -1.489 0.495", "O -0.298 -2.756 1.150", "N -2.987 -1.009 1.764", "O 0.021 2.144 3.605", "O -1.798 0.147 4.058", "O -0.993 -2.599 3.968", "H 1.997 1.886 1.078", "H 3.287 -1.965 0.195", "H 4.492 0.046 -2.532", "H 4.247 1.435 -0.592", "H 2.801 3.106 -3.435", "H 0.042 1.584 -5.226", "H 1.953 0.131 -5.333", "H -0.982 -1.791 -4.407", "H 2.164 -2.913 -3.120", "H 0.449 -3.481 -1.561", "H -2.665 1.019 -2.856", "H -2.870 -0.918 -1.470", "H -1.825 1.884 0.603", "H -0.474 3.845 -2.106", "H 1.126 3.783 -0.318", "H -2.120 -1.228 1.197", "H -0.285 -3.380 0.403", "H -2.685 -0.500 2.625", "H -3.458 -1.879 2.032", "H -3.635 -0.432 1.220", "H -0.421 2.930 3.250", "H 0.660 1.866 2.894", "H -2.324 0.428 4.821", "H -1.148 0.879 3.894", "H -0.759 -2.705 3.026", "H -1.195 -1.645 4.060"], "saddle 2": ["O 1.327 -0.350 1.177", "Si -0.315 0.009 0.785", "H -1.587 1.004 0.774", "Si -1.435 -2.062 0.818", "Si -0.067 -3.722 -0.119", "Si 0.437 -3.182 -2.348", "Si -1.573 -3.063 -3.558", "Si -2.971 -1.415 -2.639", "Si -3.433 -1.974 -0.408", "Si -1.860 0.650 -2.711", "Si 0.140 0.535 -1.491", "Si 1.509 -1.097 -2.477", "O 0.378 0.550 3.534", "O -0.669 0.893 2.230", "N 2.987 1.991 1.219", "O 2.028 2.643 3.823", "O 1.481 4.114 0.067", "O -0.106 3.643 2.248", "H 2.479 1.092 1.073", "H -1.762 -2.459 2.223", "H -0.731 -5.057 -0.088", "H 1.198 -3.844 0.661", "H 1.302 -4.244 -2.944", "H -1.287 -2.742 -4.986", "H -2.263 -4.384 -3.528", "H -4.240 -1.346 -3.423", "H -4.138 -3.288 -0.367", "H -4.357 -0.962 0.179", "H -2.750 1.709 -2.155", "H -1.591 1.008 -4.134", "H 0.826 1.857 -1.630", "H 1.797 -0.798 -3.910", "H 2.821 -1.166 -1.773", "H -0.298 0.322 4.195", "H 2.896 2.246 2.223", "H 2.534 2.745 0.656", "H 3.972 1.890 0.959", "H 1.422 -0.444 2.145", "H 2.398 2.743 4.712", "H 1.420 1.855 3.858", "H 1.032 3.818 -0.740", "H 0.816 3.987 0.792", "H 0.627 3.590 2.895", "H -0.398 2.706 2.181"], "the products' complex": ["O 2.132 0.313 0.347", "Si 0.472 0.118 0.370", "H 0.537 0.663 3.087", "Si 0.172 -2.221 0.227", "Si 1.282 -3.044 -1.669", "Si 0.427 -2.026 -3.605", "Si -1.861 -2.527 -3.774", "Si -2.998 -1.703 -1.892", "Si -2.109 -2.729 0.023", "Si -2.703 0.624 -1.793", "Si -0.421 1.124 -1.581", "Si 0.683 0.305 -3.481", "O 0.139 3.397 1.782", "O -0.201 0.770 1.680", "N 1.067 0.654 4.023", "O 3.577 1.865 3.445", "O -2.743 0.583 2.445", "O 2.703 2.920 1.066", "H 1.183 -0.309 4.353", "H 0.712 -2.899 1.445", "H 1.119 -4.522 -1.786", "H 2.743 -2.767 -1.564", "H 1.139 -2.553 -4.806", "H -2.423 -1.914 -5.011", "H -2.052 -4.001 -3.876", "H -4.450 -2.029 -2.008", "H -2.315 -4.202 -0.071", "H -2.849 -2.260 1.231", "H -3.468 1.178 -0.641", "H -3.271 1.229 -3.032", "H -0.259 2.610 -1.530", "H 0.146 0.916 -4.731", "H 2.134 0.640 -3.414", "H -0.073 2.416 1.736", "H 0.543 1.181 4.727", "H -0.426 3.812 1.113", "H 2.007 1.093 3.889", "H 2.440 1.237 0.510", "H 3.840 2.569 4.057", "H 3.355 2.328 2.601", "H -3.051 -0.302 2.201", "H -1.798 0.618 2.123", "H 1.788 3.252 1.267", "H 3.129 3.595 0.516"]}, "run_times": ["search by a learned potential (OrbMol-v2) plus a model of solvation (44 atoms): 824 s on 32 vCPUs (AMD EPYC).", "convergence of saddles, with the descents to their ends, by B3LYP-D4 in C-PCM water, in PySCF, 2 runs (44 atoms): 2,398 to 4,424 s each on 32 vCPUs (AMD EPYC).", "relaxation of the lowest candidates by B3LYP-D4 in C-PCM water, in PySCF, 3 runs (44 atoms): 1,718 to 2,093 s each on 32 vCPUs (AMD EPYC).", "vibrations by B3LYP-D4 in C-PCM water, in PySCF, 17 runs (27 to 44 atoms): 805 to 3,214 s each on 32 vCPUs (AMD EPYC, Intel Xeon).", "search by a learned potential (OrbMol-v2) plus a model of solvation, 3 runs (17 to 28 atoms): 56 to 508 s each on 16 vCPUs (AMD EPYC).", "relaxation of the lowest candidates by B3LYP-D4 in C-PCM water, in PySCF, 2 runs (27 to 28 atoms): 231 to 405 s each on 16 vCPUs (AMD EPYC).", "relaxation of the lowest candidates by B3LYP-D4 in C-PCM water, in PySCF, 3 runs (3 to 17 atoms): 17 to 174 s each on 4 vCPUs (AMD EPYC).", "vibrations by B3LYP-D4 in C-PCM water, in PySCF (17 atoms): 131 s on 16 vCPUs (Intel Xeon).", "search by a learned potential (OrbMol-v2) plus a model of solvation, 2 runs (3 to 4 atoms): 10 to 60 s each on 4 vCPUs (AMD EPYC).", "vibrations by B3LYP-D4 in C-PCM water, in PySCF, 2 runs (3 to 4 atoms): 7 to 13 s each on 4 vCPUs (AMD EPYC).", "def2-TZVPD single points in PySCF, in four functionals in SMD water, and in ωB97M-V also in C-PCM and a vacuum, 5 runs (44 atoms): 1,048 to 1,582 s each on 16 vCPUs (AMD EPYC).", "def2-TZVPD single points in PySCF, in four functionals in SMD water, and in ωB97M-V also in C-PCM and a vacuum, 2 runs (27 to 28 atoms): 688 to 810 s each on 8 vCPUs (AMD EPYC, Intel Xeon).", "def2-TZVPD single points in PySCF, in four functionals in SMD water, and in ωB97M-V also in C-PCM and a vacuum, 3 runs (3 to 17 atoms): 18 to 166 s each on 4 vCPUs (AMD EPYC)."]}